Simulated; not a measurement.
{"formula": "BaAgScS3", "space_group": "Pnma", "property": "point defect", "of": {"defect": "interstitial H"}, "method": {"name": "HSE06 supercell at one k-point, with the atoms held where r²SCAN left them after a search in PBEsol, and corrected for its size", "program": "VASP 6.6.1, with our DFT code for the band gap and the permittivities, and pydefect 0.10.1 for the correction", "known_error": "Hydrogen's levels were 0.09 eV from measured ones on average in eight semiconductors."}, "notes": ["Charges from +1 to −1 were calculated, in a supercell of 72 atoms whose images lie 10.1 Å apart. There, at one mean-value k-point, away from Γ, VASP relaxed twelve defect structures with PBEsol, and then, with r²SCAN, the best at each charge that the defect held. A relaxation stops, often at its first step in the second functional, once it is predicted to gain under 4 meV more in the first or 8 meV in the second, and that gain is counted. One that runs out of steps may have up to 50 meV left. The size correction (after Kumagai and Oba) uses a static permittivity of 13 to 20 by axis.", "Only its likeliest places were calculated, so a lower one may have been missed. Only the nearest neighbours are listed, so longer bonds may be left out.", "The remaining notes are on the crystal's structure and ground state.", "r²SCAN puts Cu's and Ag's filled d levels too high, so such a compound's gap is typically 0.6 to 1.1 eV too narrow, and can close."], "structure": {"cell": {"a": 13.721, "b": 4.006, "c": 10.132}, "sites": [["Ag", "4c", 0.0047, 0.25, 0.0959], ["Ba", "4c", 0.2651, 0.25, 0.5464], ["Sc", "4c", 0.4837, 0.25, 0.838], ["S", "4c", 0.1073, 0.25, 0.8612], ["S", "4c", 0.136, 0.25, 0.2666], ["S", "4c", 0.4097, 0.25, 0.0684]], "relaxed_in": "r²SCAN", "starting_structure": "a calculated one from the Open Quantum Materials Database"}, "values": {"host_band_gap_eV": 1.88, "stable_charges": [1, -1], "transition_levels": [{"charges": "+1/-1", "above_valence_band_eV": 1.48, "below_conduction_band_eV": 0.41}]}, "ground_state": {"method": "r²SCAN", "program": "our DFT code", "energy_above_hull_meV_per_atom": 22, "magnetic_order": "none"}, "notes_on_the_results": {"notes": ["VASP then ran HSE06 on three of the defect's structures and on the perfect cell, with the atoms held. Those are the states that were stable in r²SCAN or might become so, and the hybrid hasn't tested any other charge. The valence-band top is the perfect cell's highest level, moved by r²SCAN's step from its k-point to the true top, and the gap of 1.9 eV is HSE06's by our DFT code.", "As the Fermi level rises through the gap, the defect's charge goes from +1 to −1. (+1/−1) lies 1.48 eV above the valence-band top and 0.41 eV below the conduction-band bottom. It takes more than one electron at once (negative U), and there the charge 0 lies 0.37 eV higher by a hydrogen-like estimate.", "Counting from the valence-band top, the study from r²SCAN's energies, in the same gap, has (+1/−1) at 1.39 eV.", "At a charge of +1, it has 1 S at 1.36 Å. At a charge of −1, it has 1 Sc at 1.93 Å, 2 Ag at 2.13 to 2.25 Å and 1 Ba at 2.46 Å."]}, "run_times": {"this_property": ["Our DFT code, r²SCAN single point (24 atoms, 20 k-points): 15 s on 4 vCPUs (Intel Xeon).", "Our DFT code, HSE06 single point (24 atoms, 32 k-points): 2.3 min on 32 vCPUs (Intel Xeon).", "Our DFT code, r²SCAN single point with band energies (24 atoms, 63 k-points, bands at 4 k-points): 12 s on 16 vCPUs (Intel Xeon).", "Our DFT code, r²SCAN DFPT Γ-point phonons, permittivity and Born charges with their ground state (24 atoms, 48 k-points, further k-points of its own for the field's response): 4.8 min on 16 vCPUs (Intel Xeon).", "pydefect, finite-size charge corrections, 15 runs: 2 to 3 s each on 4 vCPUs, summing to 36 s.", "Its runs, timed or not, include those on the perfect crystal, and the semilocal search for the defect's structures."]}}